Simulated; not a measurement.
{"formula": "Au5Ge2Bi2", "space_group": "C2/m", "property": "optical response and colour of a metal", "method": {"name": "r²SCAN", "program": "dft", "known_error": "In our tests on 21 metals, its reflectance near 633 nm missed the measured one by 4 percentage points in the median, but by 19 to 28 in copper, TiN and AuAl₂, and in an earlier test by 38 in VN."}, "notes": ["The spectrum is that of independent particles, without local fields or spin–orbit coupling. The free electrons' damping isn't calculated, but taken as 0.1 eV. The transitions between bands are smeared by 0.1 eV, and their lifetimes, which would smooth peaks and dips, are left out.", "A reflectance is a flat surface's at normal incidence, and the colour is that of its mirror reflection in daylight. They and ε are means over polarisations. The film is free-standing and has that mean ε, and the sunlight is AM1.5G. The sphere is far smaller than the wavelength, and a value for a range is a mean over photon energy.", "r²SCAN puts the filled d bands of Au too high, so any transitions from them begin too low, in a true metal by some tenths of an eV.", "The lowest plasmon is taken as the first energy at which ε₁ rises through zero with an ε₂ under 2, or under 5 if that zero is sharp. The strongest peak of energy loss can lie far higher. Over 8 eV ε₁ often grazes zero, so the plasmon can be many eV wide, and another zero could have counted. Its energy hasn't been tested against measurement."], "values": {"unscreened_plasma_energy_of_free_electrons_eV": 4.23, "least_unscreened_plasma_energy_over_polarisations_eV": 3.42, "polarisation_of_plasmon_and_onset": "in the direction in which the crystal conducts best", "lowest_plasmon_eV": 11.37, "interband_onset_eV": null, "reflectance_percent": {"450 nm": 63, "550 nm": 64, "633 nm": 65, "650 nm": 65}, "permittivity_at_633_nm": {"ε1": -9.1, "ε2": 26}, "interband_ε2": {"0.5 eV": 59, "0.75 eV": 57, "1 eV": 50, "1.25 eV": 39, "1.5 eV": 34, "2 eV": 25, "3 eV": 12, "5 eV": 5.2}, "plasmonic_quality_−ε1/ε2_at_633_nm": 0.36, "colour_CIELAB": {"L*": 84, "a*": 0, "b*": 1, "C*": 1}, "sunlight_absorbed_by_an_opaque_piece_percent": 34, "daylight_through_a_10_nm_film_percent": 18, "width_of_hyperbolic_range_eV": 0.0, "absorption_of_a_small_sphere_in_water_um2_per_um3": {"400 to 700 nm": 14, "700 to 1350 nm": 3.8}, "mean_interband_ε2_from_800_to_2500_nm": 48}, "structure": {"cell": {"a": 13.778, "b": 4.555, "c": 7.821, "beta": 119.05}, "sites": [["Au", "2a", 0, 0, 0], ["Au", "4i", 0.178, 0, 0.4178], ["Au", "4i", 0.3877, 0, 0.0532], ["Ge", "4i", 0.3994, 0, 0.7222], ["Bi", "4i", 0.1581, 0, 0.7782]], "relaxed_in": "r²SCAN", "starting_structure": "a calculated one from the Alexandria database"}, "ground_state": {"method": "r²SCAN", "program": "dft", "energy_above_hull_meV_per_atom": 113, "magnetic_order": "none"}, "notes_on_the_results": {"notes": ["The free electrons' plasma energy is 4.23 eV (4.9 along b, 4.2 nearly perpendicular to the bc plane and 3.4 at 9° from c). The plasmon is given for light polarised in the direction in which the crystal conducts best. With the transitions between bands, the lowest plasmon lies at 11.37 eV, where that polarisation's ε₁ rises through zero and ε₂, with the free electrons' part, is 1.4.", "For light polarised in the direction in which the crystal conducts best, the ε₂ of the transitions between bands is already over 1 at 0.3 eV, the lowest energy that is looked at, so no onset is given. A clear window, in which it stays under 1 just above the plasmon, is looked for only where the plasmon lies under 5 eV.", "At 633 nm, depending on the polarisation, the reflectance runs from 61 to 67%, a contrast of 7 points by the unrounded values.", "The absorption of a small sphere of it in water has no strong, clear peak between 0.5 and 5 eV, but rises to 100 μm² per μm³ by 5 eV. The sphere's plasmon needs ε₁ near −3.5 and a small ε₂.", "From 0.61 eV to 1.47 eV, ε₁ is negative for one polarisation and positive for another, and that is the widest of several such stretches. But to count as hyperbolic it has to be larger in size than ε₂ in both, and no such range is 0.05 eV wide. Within that stretch it comes nearest at 0.92 eV, where ε is −23 + 77i nearly perpendicular to the bc plane and 6.6 + 43i at 6° from c."]}, "run_times": {"this_property": ["r²SCAN single point with independent-particle optics (9 atoms, 288 k-points, 144-point k-mesh for the optics, 139 bands, k·p interpolation between the k-points): 2.6 min on 4 vCPUs (AMD EPYC)."]}}